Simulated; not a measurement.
{"formula": "CaYSb", "space_group": "I4/mmm", "property": "Mössbauer parameters", "of": {"nucleus": "121Sb"}, "method": {"name": "r²SCAN+rVV10", "program": "dft", "known_error": "In our tests its isomer shifts missed 16 measured ones by 0.5 mm/s on average, and its quadrupole couplings missed 83 measured ones of various elements, three of them Sb's, by 10% in the median."}, "notes": ["The parameters are for atoms at rest. Velocities are for the γ ray of 37.13 keV. The coupling is eQVzz, for the ground level's tabulated quadrupole moment Q of −543 mb (Stone, IAEA, INDC(NDS)-0833, 2021).", "The hyperfine field rests on the calculated magnetic order, leaves out its orbital and dipolar parts, and isn't given as a value. At Sb in Pd₂MnSb it was 15% too large (Phys. Rev. C 13, OSTI 7362589).", "The isomer shift is against InSb, from the density at the nucleus by a straight line that is fitted to the measured shifts of 16 sites. In our tests that line put InSb itself at +0.47 mm/s, and not at zero. How well it ranks similar crystals hasn't been tested.", "Spin–orbit coupling is left out, which can move the gradients at and beside Sb. In our tests it moved some heavy elements' by next to nothing, and Bi's in Bi₂Se₃ by over half.", "The gradients are those of the magnetic state, whose order, uneven filling of the orbitals or slight distortion can give a site a gradient or an asymmetry that the structure's symmetry forbids."], "caution": "The crystal's structure or ground state is in some doubt; see the notes after the results.", "values": {"sites": {"Sb": {"isomer_shift_mm_per_s": 1.87, "quadrupole_coupling_mm_per_s": 0.63, "Vzz_1e21_V_per_m2": -1.44, "asymmetry": 0, "Vzz_axis": "along c (towards a neighbouring Y)", "contact_hyperfine_field_T": null}}}, "structure": {"cell": {"a": 4.513, "c": 16.877}, "sites": [["Ca", "4c", 0, 0.5, 0], ["Y", "4e", 0, 0, 0.1804], ["Sb", "4e", 0, 0, 0.3624]], "relaxed_in": "r²SCAN+rVV10", "starting_structure": "a calculated one from the Alexandria database"}, "ground_state": {"method": "r²SCAN+rVV10", "program": "dft", "energy_above_hull_meV_per_atom": 78, "magnetic_order": "ferromagnetic", "kind_of_order_is_decided_in_this_method": false}, "notes_on_the_results": {"notes": ["At Sb the calculation gives a contact hyperfine field of −4.2 T, counted as positive along the crystal's net spin moment.", "By Löwdin's projections, Sb's valence shell holds 1.51 s and 4.04 p electrons, of which the p orbital along the axis of Vzz holds 1.36 electrons, and the two across it 1.34 each on average. These counts move charge from anions to cations, so they compare only between sites with like neighbours, and to about 0.03 electron. In our tests an imbalance of under 0.2 electron followed the gradient poorly. In a few test crystals an s electron was worth about −19 mm/s of shift, and a p electron +1.", "The remaining notes are on the crystal's structure and ground state.", "DFT often gives a metal weak moments that the real one lacks, so this one's may not be real."]}, "run_times": {"this_property": ["r²SCAN+rVV10 single point with electric field gradients, 2 runs (6 atoms, spin-polarised): 23 s (1,125 k-points) and 37 s (2,352 k-points) on 16 vCPUs (AMD EPYC).", "r²SCAN+rVV10 single point (6 atoms, 512 k-points, spin-polarised): 48 s on 4 vCPUs (AMD EPYC).", "Together these used 19 vCPU-minutes."]}}